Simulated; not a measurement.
{"formula": "Ra2LuMoO6", "space_group": "Immm", "property": "Bader charges", "method": {"name": "r²SCAN+U (U = 2.7 eV on Mo), with Bader's analysis of the density", "program": "our DFT code", "known_error": "In our tests on over 100 crystals, our DFT code's and VASP's mean charges of an element differed by 0.01 e in the median, and by about 0.3 e at most, in perchlorates, where our DFT code's match a calculation with all the electrons."}, "notes": ["A Bader charge is not an oxidation state: in a salt it's usually smaller, and in an alloy it also counts how the atoms share the space.", "Our own script averages the atoms' charges, and gives any maximum of the density on a bond between two like atoms of a non-metal or metalloid to those atoms.", "The values leave out spin–orbit coupling.", "The remaining notes are on the crystal's structure and ground state.", "Nearly all the compounds of Ra from which the hull is built are copies of like elements' compounds, so a missing competing phase is likelier than usual.", "The gap in r²SCAN+U may be too narrow, but a U on Mo or W can also open a gap in a crystal that is really a metal.", "r²SCAN+U can choose the wrong magnetic order, or give one to a crystal that really has none.", "A U can give moments to a compound with one d electron that really has none, as it does the metal SrVO₃, and VO₂, whose ions really pair.", "With a U, an order of the d orbitals can distort a crystal far more than it really does."], "structure": {"cell": {"a": 5.908, "b": 5.971, "c": 8.48}, "sites": [["Ra", "4i", 0, 0, 0.2508], ["Lu", "2b", 0, 0.5, 0.5], ["Mo", "2d", 0.5, 0, 0.5], ["O", "4j", 0.5, 0, 0.2609], ["O", "8n", 0.233, 0.2626, 0]], "relaxed_in": "r²SCAN+U (U = 2.7 eV on Mo)", "starting_structure": "a guess, made by putting other elements into another crystal's structure, with its cell estimated from like compounds, by learned potentials and a fit to DFT's volumes"}, "values": {"mean_charges_e": {"Ra": 1.61, "Lu": 2.18, "Mo": 2.63, "O": -1.34}, "mean_basin_volumes_Å3": {"Ra": 24.6, "Lu": 11.5, "Mo": 9.3, "O": 13.3}}, "ground_state": {"method": "r²SCAN+U", "program": "our DFT code", "energy_above_hull_meV_per_atom": 0, "magnetic_order": "antiferromagnetic"}, "notes_on_the_results": {"notes": ["The remaining notes are on the crystal's structure and ground state.", "The crystal's relaxation began in space group Fm-3m with 10 atoms in the primitive cell, and didn't keep that symmetry."]}, "run_times": {"this_property": ["Our DFT code, r²SCAN+U single point with Bader charges (20 atoms, 200 k-points, spin-polarised): 54 s on 16 vCPUs (Intel Xeon)."]}}